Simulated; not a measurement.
{"formula": "Ba2CuF6", "space_group": "I4/mmm", "property": "electronic permittivity and Born charges", "method": {"name": "HSE06 perturbation theory, with the ions held, on the structure from r²SCAN, in its magnetic order and averaged over that order's domains", "program": "dft", "known_error": "In our tests of HSE06 on 15 magnetic insulators, beside four in which it gave no value or didn't finish, the electronic permittivity was typically 6% from the measured one, and no crystal's mean error was much over 10%, except in two compounds of Eu, whose values were 20 and 51% too high."}, "notes": ["The indices and the reflectance, at normal incidence, hold well below the gap and above the vibrations, and the polarisability is by Clausius and Mossotti's relation. A single permittivity is a mean over directions, and the single index and the reflectance follow from the mean electronic permittivity. The principal indices are listed lowest first, and the birefringence is their spread.", "Tensors have x along a and y in the plane of a and b, and a Born tensor is that of the atom at its site's listed position, with a row for each direction of the field. An element's sites are numbered in the structure's order.", "The structure's stability wasn't tested in HSE06.", "The remaining notes are on the crystal's structure and ground state.", "A measured crystal that otherwise matches it is reported with a distortion to a lower symmetry, which the calculated one lacks.", "A real form can lie above another if it is made at high pressure or temperature. DFT can also misrank two forms, as r²SCAN puts rutile above anatase, and hcp Co above bcc.", "r²SCAN can choose the wrong magnetic order, or give one to a crystal that really has none."], "caution": "Some of these results are doubtful; see the notes after them.", "values": {"electronic_permittivity": 2.5, "refractive_index": 1.58, "principal_refractive_indices": [1.579, 1.579, 1.582], "birefringence": 0.003, "reflectance_below_the_gap": 0.051, "electronic_polarisability_Å3_per_formula_unit": 10.7, "electronic_permittivity_tensor": [[2.49, 0, 0], [0, 2.49, 0], [0, 0, 2.5]], "born_charges_e": [{"site": "Ba", "mean": 2.68, "tensor": [[2.7, 0, 0], [0, 2.7, 0], [0, 0, 2.66]]}, {"site": "Cu", "mean": 2.13, "tensor": [[2.08, 0, 0], [0, 2.08, 0], [0, 0, 2.21]]}, {"site": "F1", "mean": -1.25, "tensor": [[-1.06, 0, 0], [0, -1.66, 0], [0, 0, -1.03]]}, {"site": "F2", "mean": -1.35, "tensor": [[-1.31, 0, 0], [0, -1.31, 0], [0, 0, -1.42]]}, {"site": "F3", "mean": -1.15, "tensor": [[-1.06, 0, 0], [0, -1.06, 0], [0, 0, -1.32]]}]}, "structure": {"cell": {"a": 4.181, "c": 15.354}, "sites": [["Ba", "4e", 0, 0, 0.352], ["Cu", "2a", 0, 0, 0], ["F", "4c", 0, 0.5, 0], ["F", "4d", 0, 0.5, 0.25], ["F", "4e", 0, 0, 0.1206]], "relaxed_in": "r²SCAN", "starting_structure": "a calculated one from the Materials Project"}, "ground_state": {"method": "r²SCAN", "program": "dft", "energy_above_hull_meV_per_atom": 12, "magnetic_order": "antiferromagnetic"}, "notes_on_the_results": {"notes": ["Where the gap without exact exchange is narrow or closed, as it is here, HSE06's electronic permittivity can be far off.", "The remaining notes are on the crystal's structure and ground state.", "The crystal lies 12 meV per atom above another structure of this formula, a measured one (COD 7221242) in space group Cmce.", "Without a U, the gap in r²SCAN of a compound with moments on an open d shell can be several times too narrow."]}, "run_times": {"this_property": ["HSE06 single point (18 atoms, 36 k-points, spin-polarised): 51 s on 16 vCPUs (AMD EPYC).", "HSE06 DFPT permittivity and Born charges with their ground state (18 atoms, 36 k-points, spin-polarised): 22 min on 32 vCPUs (AMD EPYC).", "Together these used 12 vCPU-hours."]}}